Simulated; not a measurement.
{"film": "Rh", "face": "Rh(211)", "precursor": "RhCp(CO)2", "co_reactants": ["O2", "H2"], "abbreviations": {"CpH": "cyclopentadiene, C5H6", "Cp": "cyclopentadienyl, C5H5"}, "about": "A calculated cycle of thermal atomic layer deposition (ALD), in growth on one face of the film itself, so it says nothing of nucleation on another material. Its values are calculated, and use a measurement only where they say so. The precursor and the process may never have been tried, and volatility wasn't calculated. * marks an adsorbed species, (g) a gas and (s) a solid. Formulas show which atoms are joined, and no multiple bonds.", "caveat": "In rev-vdW-DF2's tests of this slab with Cl, CO and an adatom, a finer k-mesh than the energies' moved an energy of adsorption by up to 0.02 eV (1.3%), a wider cell (where the site was the same) by 0.006 eV (0.4%), and more held layers by 0.03 eV (1.7%), where the percentages are of those energies' mean size. The clean slab has no moment in rev-vdW-DF2, but r²SCAN+rVV10 has a magnetic state that is 2 meV an atom lower, which isn't used.", "series": ["Thermal ALD on Rh(211) with O2 and then H2, in which the metal's precursor changes", "Thermal ALD on Rh(211) from RhCp(CO)2, in which the co-reactant changes", "Thermal ALD from RhCp(CO)2 and O2 and then H2, in which the film or its face changes"], "conditions": "RhCp(CO)2 at 10 Pa for 2 s, then O2 at 100 Pa for 10 s, then H2 at 100 Pa for 10 s, each followed by 5 s in vacuum.", "method": {"slab": "The slab was cut from the crystal at rev-vdW-DF2's lattice (a = 3.811 Å), and is 8.4 Å thick, with its lowest 50% of atoms held. It has (111) terraces three atoms wide, between (100) steps.", "dft": "Plane-wave PAW DFT in our DFT code. Each adsorbed fragment and each step was calculated alone on a slab about 11 to 14 Å wide. Learned potentials proposed poses and paths, and rev-vdW-DF2 gave the structures and the adsorbates' harmonic vibrations. r²SCAN+rVV10, optB88-vdW and RPBE are single points on those. optB88-vdW is close kin to rev-vdW-DF2, so their agreement shows little. RPBE has no dispersion, and can leave a molecule unbound on those structures, which acts as a false barrier to its landing, so its kinetics means little for bulky precursors.", "network": "The steps were listed by rule: the loss of each ligand, the scissions of small fragments, chosen transfers of H and of ligands, and the ways to volatile products. A step outside that list may be faster. A metal complex or silane that any of our cycles doses is taken only in the pose in which it lands, even where a step makes it on the face. Some have a form that is lower by 0.2 to about 2 eV, so such a step can be far too slow. A larger ligand breaks down only by the one or two routes that a rough search with the learned potential PET-MAD found easiest, and takes H in one order. That choice matters: for one Ru precursor, adding other cycles' carbon fragments cut the growth 7 to 600 times, and the precursor's own deposition thousands of times.", "rates": "Harmonic transition-state theory, on the adsorbates' own modes less a saddle's lowest, with those under 50 cm⁻¹ raised to that, and ideal gases with their full entropy. There's no tunnelling, and equivalent paths count once. Diffusion and a molecule's landing in its adsorbed state are assumed to have no barrier. An atom joins or leaves a solid, with no barrier, as a bare adatom. On a flat face a lone one usually lies well above the solid, so the last ligand may leave more easily at a real step or island. A metal atom can also do so with one of the face's O, as at a kink, and in a further run with one halogen. Either can give etching, which may or may not be real. Where DFT's layers of a compound film's own elements, or of Al or Zn, gather into islands, atoms also pass straight between those and the solids, which can speed etching as well as growth, though a step's values are a lone adatom's. Other atoms first have to leave theirs.", "simulation": "Our own mean-field rate equations, with 15 sites a nm² and nothing fitted to measurements, ran from the clean face for up to 100 cycles. Residues can go on building up for thousands, so even a growth that isn't marked as still changing may later fall, or stop. By-products never return, one with a metal, Si or B but no C or H leaves no faster than its vapour pressure in that functional allows (where it isn't also a reactant, and the calculated solids and 100 Pa of O2 can make it up; RPBE's is often many powers of ten above the others', and can give false etching), and the face keeps its structure. In a cycle, residues stay on top and block the face, and a solid that their chemical potentials favour is only noted. The precursor was also run by itself, on the steps that all its cycles on this face share, and once more with its metal's carbides, nitrides, oxides and phosphides free to grow and one atomic layer of the film within reach. Any carbon of its own can also become graphite, with no barrier, in a third such run, and in no other. In those three its own O, and its N except on a nitride, are crowded as its other fragments are. No other solid has a surface of its own, so the model can miss the growth of an oxide that ends a real window. The cycles ended sooner only where they repeated exactly, or were very slow to integrate. Any others are marked as still changing if their deposit varied by over 5% plus 0.005 atoms a nm² in the last 30, unless they swing. A swing's mean can depend on the time steps. Bare foreign adatoms that are under 1e-20 a site name no solid, unless the face also holds islands of them, or bare carbon chains.", "crowding": "A fragment's binding weakens as in DFT's layers of it, or of one with the same two or more atoms other than H, and steeply beyond the densest, which a small cell can make too sharp for a large ligand. Any other, and NH3, is raised by the layer's spreading pressure times its van der Waals footprint, and if it's volatile by at most its binding. Any attraction in DFT's layers is left out, unless single atoms gather into islands. A gas with a calculated vapour pressure counts as volatile above 1e-4 Pa, a sharp switch that can itself start or stop the growth. Only this cycle's own layers lend their curves, so another cycle on this face may crowd the same fragment differently. A molecule that may lie on top of the layer takes almost no room, so one that evaporates slowly can pile up past a layer. A metal complex's saddle is raised as its reactants are, and any other by the mean of its two sides. There are no hydrogen bonds between unlike species, so NH3 and H2O are hindered too much. In 5678 of our rev-vdW-DF2 calculations of a fragment or a saddle in a layer of another, made after this rule was chosen, the mean rise was 0.52 eV, and 0.80 eV by this rule, whose mean error was 0.50 eV (77% of the rises' mean size). 40% of those layers were of O, CO, Cl or F, and 75% on pure metals. A full layer can jam, since a step's products need their whole size in it, which can give a false lack of growth. Growth can be very sensitive to those sizes: making one residue 7% smaller cut one cycle's a hundredfold, and giving fragments that differ only in H their own sizes, in place of one, moved some onsets by over 200 K, in several functionals alike. The model also assumes that H crowds only H, that bare metal atoms crowd only each other, that a co-reactant's own O, N, halogen, Si, B, Al or Zn species crowd only each other (but for O beside a halide or oxide precursor), and that all the rest crowd each other. In DFT's layers those groups do crowd each other. The assumption stands in for a real layer's defects and for reactions on top of it, so the groups' amounts can add up to more than a real face holds. One further run has a single group. Where a layer was calculated in two cells, and its lone fragment binds more strongly in the wider one than in the narrower, that gain is left out, as is any smaller repulsion."}, "checks_against_measurements": ["This model missed our pass mark against published processes (70% of each outcome right, and temperatures within 50 K, better than guessing their median and 75% in order). So did an earlier version, whose cases guided its changes. It ran at its own doses, on flat faces, and is fitted to no case, but wasn't built blind to any. Growth counted, self-limited or not, at any temperature that the paper tried, unless one foreign solid stayed favoured. The figures are rev-vdW-DF2's. Its new cases are too few for a pass. Of 6 processes that grew the metal, it grew it in 3, but all of those are just old cases with one more dose. In 6 that grew an oxide or a nitride, it grew no metal, but nothing else either. For 7 precursors, its temperatures of decomposition were a mean 219 K from the published ones (42% of the absolute temperature; +162 K with its sign), or 120 K (23%; +40 K) if their carbon can become graphite, against 85 K for guessing their median. Many of the published ones are only upper bounds, and one is disputed. On the old cases, which are no test of the changes, it grew the metal in 19 of the 24 that did (RPBE in 4, and rev-vdW-DF2 in 2 if every adsorbate crowds every other), and wrongly in 3 of the 11 that didn't. It was off by 78 K (16%; +58 K) in 18 lowest reported temperatures of growth, against 47 K for guessing, and by 267 K (50%; +255 K) in 8 of decomposition, or 126 K (24%; +37 K) with graphite, against 86 K. Temperatures outside 50 to 650 °C count as those ends, and without graphite 9 of the 15 precursors didn't decompose below 650 °C. Most of the processes that grew the metal burn the ligands of Ru, Rh or Ir, and none confirms the model's growth from a chloride, or of a silicide or an aluminide.", "Against the tabulated enthalpies of 26 whole reactions of 12 precursors (halides, carbonyls and RuO₄), for each molecule of precursor, the mean absolute error was 1.57 eV (47% of the mean size) in rev-vdW-DF2, 1.59 (47%) in r²SCAN+rVV10, 1.94 (57%) in optB88-vdW and 1.76 (52%) in RPBE. Every one was too far uphill in every method, so the methods' spread doesn't show this error. VASP repeated three of them in all but RPBE, and was a further 0.05 to 0.36 eV uphill (2% to 13% of the error). In rev-vdW-DF2, 93 differences between them of over 0.3 eV (5.1 on average) were 15% off, and 95% had the right sign. So rev-vdW-DF2 missed our pass mark (0.5 eV and 15%). For 3 that burn two precursors' ligands, the mean absolute error was 5.53 eV (8.9% of the mean size) in rev-vdW-DF2, 4.46 (7.1%) in r²SCAN+rVV10, 5.67 (9.1%) in optB88-vdW and 4.88 (7.8%) in RPBE. So rev-vdW-DF2 missed our pass mark (the same).", "Against 15 barriers of small molecules on Ru, Rh, Ir and NiAl, derived from measurements (three are those of functionals that match molecular beams, one of them RPBE), the mean absolute error was 0.41 eV (46% of the mean size) in rev-vdW-DF2, 0.50 (55%) in r²SCAN+rVV10, 0.35 (39%) in optB88-vdW and 0.16 (18%) in RPBE. On average rev-vdW-DF2 put the 7 from the gas 0.56 eV (77%) too low, the 5 splittings on the surface 0.29 eV (31%) too low and the 3 recombinations 0.28 eV (22%) too high. In rev-vdW-DF2, 29 differences between them of over 0.2 eV (0.87 on average) were 58% off, and 86% had the right sign. So rev-vdW-DF2 missed our pass mark (0.2 eV and 25%, with differences under 50% off and 85% right in sign). RPBE met it. Trends between faces are barely tested. No measured case had a halogen, a precursor or a large ligand, or was on Mo or a silicide.", "Against 9 binding energies of H, O and small molecules on Ru, Rh and Ir, derived from measurements, the mean absolute error was 0.33 eV (29% of the mean size) in rev-vdW-DF2, 0.49 (43%) in r²SCAN+rVV10, 0.33 (29%) in optB88-vdW and 0.29 (25%) in RPBE. In rev-vdW-DF2, all of them were too strong. RPBE's error is mostly that of NH₃ and two alkanes, which it binds too weakly or not at all. In rev-vdW-DF2, 7 differences between them of over 0.2 eV (0.61 on average) were 25% off, and 100% had the right sign. So rev-vdW-DF2 missed our pass mark (0.2 eV and 25%, with differences under 50% off and 85% right in sign). Trends between faces are barely tested. No measured case had a halogen, a precursor or a large ligand, or was on Mo or a compound."], "this_network": {"fragments": 72, "steps": {"with a saddle": 129, "with no saddle on their lowest proposed path": 2, "with an estimated top": 1}, "layers": 12}, "how_steps_are_given": "Each functional's list is the reaction energy and the barrier (electronic, in eV), and log10 of the rate constant per second at 200, 300 and 400 °C. All are for the bare face, and count from reactants that lie apart, so crowding changes them. A rate is the constant times each reactant's coverage, and a landing's is for one site at its dose's pressure. The bonds and the prefactor are rev-vdW-DF2's, and the prefactor goes with the electronic barrier at 300 °C. The lists of fastest steps rank only scissions, chosen transfers and desorption, and not additions or most other reverse steps, which may be faster.", "cycle": {"simulation": "rev-vdW-DF2's at 275 °C", "outcome": "self-limited growth", "its last cycle's balance for each Rh atom, to two figures, without traces but with side reactions, which an endless supply of gas can make huge": "RhCp(CO)2(g) + 4.2 H2(g) + 8.1 O2(g) → Rh(s) + 4.7 CO2(g) + 2.1 CO(g) + 6.6 H2O(g)", "route": "One closed route along that cycle's net flows, for one unit of Rh. Others run beside it, so its net reaction needn't be the balance. On balance this route takes up no H2.", "net": {"reaction": "RhCp(CO)2(g) + 25/4 O2(g) → Rh(s) + 5 CO2(g) + 2 CO(g) + 5/2 H2O(g)", "electronic energy, and free energy at 200, 300 and 400 °C with each gas at 1 bar, in eV": {"rev-vdW-DF2": [-25.05, -26.28, -26.56, -26.83], "r²SCAN+rVV10": [-24.73, -25.96, -26.23, -26.51], "optB88-vdW": [-25.16, -26.39, -26.67, -26.94], "RPBE": [-24.57, -25.8, -26.07, -26.35]}, "agreement": "The functionals agree on the sign at 300 °C, where they differ by up to 0.60 eV, or 2% of its mean size.", "by_other_methods": {"about": "Enthalpy at 298 K, partly from measurement. The gases and the solid's free atoms are in each method, in Gaussians, with rev-vdW-DF2's vibrations. The atoms condense by their elements' measured enthalpies of sublimation (CRC Handbook, 2000), and a compound forms from its elements in rev-vdW-DF2. It has no spin–orbit coupling, whose lowering of a heavy atom would put deposition further downhill. No rate or simulation uses it. Against the tabulated enthalpies of 12 reductions of gaseous halides and oxides by H₂, the mean absolute error was 0.46 eV (20% of the mean size) in ωB97M-V, 0.55 (23%) in ωB97M(2) and 0.35 (15%) in CCSD(T). So ωB97M-V missed our pass mark (0.5 eV and 15%). On the 26 reactions by which the slabs' methods were checked, the mean absolute error was 0.72 eV (21% of the mean size) in ωB97M-V, 0.85 (25%) in ωB97M(2) and 0.32 (9.4%) in CCSD(T). On the 3 that burn ligands, the mean absolute error was 1.68 eV (2.7% of the mean size) in ωB97M-V, 1.68 (2.7%) in ωB97M(2) and 0.32 (2.1%) in CCSD(T) (on the 1 that gave a value). No scored case had Rh or Ir.", "enthalpy_at_25_°C_eV": {"CCSD(T)": -27.19, "ωB97M-V": -27.14, "ωB97M(2)": -26.57}}}, "doses": [{"dose": "RhCp(CO)2", "sum": "RhCp(CO)2(g) → Rh(s) + CCHCHC* + 2 CO(g) + 3/2 H2(g) + C*", "steps": [{"step": "RhCp(CO)2(g) → RhCp(CO)2*", "rev-vdW-DF2": [-4.8, 0.0, 3.7, 3.7, 3.7], "r²SCAN+rVV10": [-5.38, 0.0, 3.7, 3.7, 3.7], "optB88-vdW": [-4.64, 0.0, 3.7, 3.7, 3.7], "RPBE": [-2.58, 0.0, 3.7, 3.7, 3.7]}, {"step": "RhCp(CO)2* → RhCp(CO)* + CO*", "rev-vdW-DF2": [-0.29, 0.18, 11.1, 11.4, 11.7], "r²SCAN+rVV10": [-0.33, 0.18, 11.1, 11.4, 11.7], "optB88-vdW": [-0.32, 0.16, 11.3, 11.6, 11.8], "RPBE": [-0.39, 0.13, 11.6, 11.9, 12.1], "bonds_at_the_saddle": "Rh–C 2.52 Å", "log10_prefactor": 13.0}, {"step": "RhCp(CO)* → Rh(Cp)* + CO*", "rev-vdW-DF2": [-0.15, 0.36, 9.3, 9.9, 10.4], "r²SCAN+rVV10": [-0.14, 0.35, 9.4, 10.1, 10.5], "optB88-vdW": [-0.15, 0.37, 9.3, 9.9, 10.4], "RPBE": [-0.25, 0.34, 9.6, 10.2, 10.6], "bonds_at_the_saddle": "Rh–C 2.70 Å", "log10_prefactor": 13.1}, {"step": "Rh(Cp)* → Rh* + (Cp)*", "rev-vdW-DF2": [0.12, 0.44, 8.0, 8.8, 9.4], "r²SCAN+rVV10": [0.14, 0.46, 7.9, 8.7, 9.3], "optB88-vdW": [0.11, 0.43, 8.1, 8.9, 9.5], "RPBE": [0.16, 0.58, 6.6, 7.6, 8.4], "bonds_at_the_saddle": "Rh–C 2.90 Å", "log10_prefactor": 12.7}, {"step": "(Cp)* → cyclo[CCHCHCHCH]* + H*", "rev-vdW-DF2": [0.12, 0.76, 6.8, 8.0, 8.8], "r²SCAN+rVV10": [-0.07, 0.64, 8.1, 9.1, 9.7], "optB88-vdW": [0.25, 0.91, 5.2, 6.7, 7.7], "RPBE": [0.53, 1.18, 2.4, 4.4, 5.7], "bonds_at_the_saddle": "C–H 1.58 Å", "log10_prefactor": 14.7}, {"step": "cyclo[CCHCHCHCH]* → cyclo[CCCHCHCH]* + H*", "rev-vdW-DF2": [0.24, 0.83, 5.5, 6.8, 7.7], "r²SCAN+rVV10": [0.27, 0.91, 4.6, 6.1, 7.1], "optB88-vdW": [0.27, 0.9, 4.8, 6.2, 7.3], "RPBE": [0.31, 0.83, 5.5, 6.8, 7.8], "bonds_at_the_saddle": "C–H 1.57 Å", "log10_prefactor": 14.1}, {"step": "cyclo[CCCHCHCH]* → CCHCHCHC*", "rev-vdW-DF2": [-1.0, 0.44, 9.0, 9.8, 10.3], "r²SCAN+rVV10": [-1.07, 0.44, 9.1, 9.8, 10.4], "optB88-vdW": [-1.0, 0.48, 8.6, 9.4, 10.0], "RPBE": [-1.07, 0.36, 9.9, 10.5, 10.9], "bonds_at_the_saddle": "C–C 1.85 Å", "log10_prefactor": 13.7}, {"step": "CCHCHCHC* → CCHCHCC* + H*", "rev-vdW-DF2": [0.41, 1.03, 3.8, 5.5, 6.7], "r²SCAN+rVV10": [0.3, 0.99, 4.3, 5.9, 7.0], "optB88-vdW": [0.52, 1.15, 2.6, 4.5, 5.9], "RPBE": [0.51, 1.13, 2.8, 4.7, 6.0], "bonds_at_the_saddle": "C–H 1.72 Å", "log10_prefactor": 14.6}, {"step": "CCHCHCC* → CCHCHC* + C*", "rev-vdW-DF2": [-0.3, 1.31, -0.2, 2.2, 3.9], "r²SCAN+rVV10": [-0.46, 1.33, -0.4, 2.0, 3.7], "optB88-vdW": [-0.18, 1.4, -1.1, 1.4, 3.2], "RPBE": [-0.21, 1.4, -1.1, 1.4, 3.2], "bonds_at_the_saddle": "C–C 2.03 Å", "log10_prefactor": 13.7}, {"step": "CO* → CO(g)", "times": "2", "rev-vdW-DF2": [2.17, 2.17, -6.7, -2.8, -0.1], "r²SCAN+rVV10": [2.37, 2.37, -8.8, -4.5, -1.6], "optB88-vdW": [2.11, 2.11, -6.1, -2.3, 0.3], "RPBE": [1.76, 1.76, -2.3, 0.9, 3.0], "log10_prefactor": 16.3}, {"step": "2 H* → H2*, with no saddle by assumption", "times": "3/2", "note": "Many starts of H2* fell apart as they relaxed on the learned potential PET-MAD, so the simulation lets it split and rejoin with no saddle, beside any path that has one. DFT didn't test that.", "reaction_energy_eV": {"rev-vdW-DF2": 0.54, "r²SCAN+rVV10": 0.6, "optB88-vdW": 0.52, "RPBE": 0.48}}, {"step": "H2* → H2(g)", "times": "3/2", "rev-vdW-DF2": [0.59, 0.59, 8.3, 9.3, 10.0], "r²SCAN+rVV10": [0.75, 0.75, 6.5, 7.8, 8.7], "optB88-vdW": [0.52, 0.52, 9.0, 9.8, 10.4], "RPBE": [0.38, 0.38, 10.5, 11.1, 11.5], "log10_prefactor": 14.4}, {"step": "Rh* → Rh(s)", "reaction_energy_eV": {"rev-vdW-DF2": -0.4, "r²SCAN+rVV10": -0.39, "optB88-vdW": -0.38, "RPBE": -0.34}}]}, {"dose": "O2", "sum": "CCHCHC* + 25/4 O2(g) + C* → 5 CO2(g) + H2O(g) + 3/2 O*", "steps": [{"step": "O2(g) → O2*", "times": "25/4", "rev-vdW-DF2": [-2.22, 0.0, 5.2, 5.1, 5.1], "r²SCAN+rVV10": [-2.15, 0.0, 5.2, 5.1, 5.1], "optB88-vdW": [-2.24, 0.0, 5.2, 5.1, 5.1], "RPBE": [-1.64, 0.0, 5.2, 5.1, 5.1]}, {"step": "O2* → 2 O*", "times": "25/4", "rev-vdW-DF2": [-2.45, 0.23, 10.8, 11.2, 11.5], "r²SCAN+rVV10": [-2.6, 0.33, 9.7, 10.3, 10.7], "optB88-vdW": [-2.46, 0.2, 11.1, 11.4, 11.7], "RPBE": [-2.34, 0.22, 10.9, 11.3, 11.6], "bonds_at_the_saddle": "O–O 1.72 Å", "log10_prefactor": 13.2}, {"step": "CCHCHC* + O* → CCHCHCO*", "rev-vdW-DF2": [0.19, 1.17, 0.2, 2.3, 3.9], "r²SCAN+rVV10": [0.28, 1.21, -0.2, 2.1, 3.6], "optB88-vdW": [0.14, 1.19, 0.0, 2.2, 3.8], "RPBE": [0.21, 1.35, -1.7, 0.8, 2.6], "bonds_at_the_saddle": "C–O 1.86 Å", "log10_prefactor": 12.7}, {"step": "CCHCHCO* → CHCHC* + CO*", "rev-vdW-DF2": [-1.01, 0.23, 11.3, 11.8, 12.1], "r²SCAN+rVV10": [-1.1, 0.21, 11.5, 11.9, 12.2], "optB88-vdW": [-1.05, 0.22, 11.4, 11.8, 12.2], "RPBE": [-1.38, 0.0, 13.0, 13.1, 13.1], "bonds_at_the_saddle": "C–C 1.77 Å", "log10_prefactor": 13.8}, {"step": "CHCHC* + O* → CHCHCO*", "rev-vdW-DF2": [0.47, 1.35, -1.5, 0.9, 2.7], "r²SCAN+rVV10": [0.49, 1.38, -1.9, 0.7, 2.5], "optB88-vdW": [0.41, 1.37, -1.8, 0.7, 2.5], "RPBE": [0.44, 1.55, -3.6, -0.8, 1.2], "bonds_at_the_saddle": "C–O 1.95 Å", "log10_prefactor": 12.8}, {"step": "CHCHCO* → C2H2* + CO*", "rev-vdW-DF2": [-1.02, 0.44, 9.1, 9.8, 10.4], "r²SCAN+rVV10": [-1.07, 0.43, 9.2, 9.9, 10.5], "optB88-vdW": [-0.97, 0.51, 8.3, 9.2, 9.9], "RPBE": [-1.09, 0.49, 8.6, 9.4, 10.0], "bonds_at_the_saddle": "C–C 1.77 Å", "log10_prefactor": 13.7}, {"step": "C2H2* → CHC* + H*", "rev-vdW-DF2": [-0.43, 0.21, 12.4, 12.6, 12.7], "r²SCAN+rVV10": [-0.5, 0.18, 12.7, 12.8, 12.9], "optB88-vdW": [-0.37, 0.28, 11.5, 11.9, 12.1], "RPBE": [-0.44, 0.2, 12.4, 12.6, 12.7], "bonds_at_the_saddle": "C–H 1.55 Å", "log10_prefactor": 14.4}, {"step": "CHC* → C2* + H*", "rev-vdW-DF2": [0.39, 1.05, 3.4, 5.1, 6.4], "r²SCAN+rVV10": [0.32, 1.05, 3.4, 5.2, 6.4], "optB88-vdW": [0.44, 1.11, 2.7, 4.6, 5.9], "RPBE": [0.48, 1.13, 2.5, 4.5, 5.8], "bonds_at_the_saddle": "C–H 1.56 Å", "log10_prefactor": 14.4}, {"step": "C2* + O* → CCO*", "rev-vdW-DF2": [-0.06, 1.77, -6.2, -2.9, -0.6], "r²SCAN+rVV10": [0.02, 1.87, -7.2, -3.8, -1.3], "optB88-vdW": [-0.08, 1.73, -5.8, -2.6, -0.3], "RPBE": [-0.25, 1.9, -7.6, -4.1, -1.6], "bonds_at_the_saddle": "C–O 2.06 Å", "log10_prefactor": 12.7}, {"step": "CCO* → CO* + C*", "rev-vdW-DF2": [-0.96, 0.45, 8.7, 9.5, 10.1], "r²SCAN+rVV10": [-1.08, 0.47, 8.5, 9.4, 10.0], "optB88-vdW": [-0.93, 0.45, 8.7, 9.5, 10.1], "RPBE": [-1.0, 0.44, 8.8, 9.6, 10.2], "bonds_at_the_saddle": "C–C 1.90 Å", "log10_prefactor": 13.5}, {"step": "C* + O* → CO*", "times": "2", "rev-vdW-DF2": [-0.45, 1.25, -0.7, 1.6, 3.3], "r²SCAN+rVV10": [-0.34, 1.33, -1.5, 1.0, 2.7], "optB88-vdW": [-0.59, 1.19, 0.0, 2.2, 3.7], "RPBE": [-0.75, 1.32, -1.4, 1.0, 2.8], "bonds_at_the_saddle": "C–O 2.04 Å", "log10_prefactor": 12.7}, {"step": "CO* + O* → CO2*", "times": "5", "rev-vdW-DF2": [0.62, 1.23, -1.0, 1.3, 2.9], "r²SCAN+rVV10": [0.47, 1.14, -0.1, 2.0, 3.5], "optB88-vdW": [0.7, 1.29, -1.7, 0.7, 2.4], "RPBE": [1.05, 1.63, -5.2, -2.2, -0.1], "bonds_at_the_saddle": "C–O 1.89 Å", "log10_prefactor": 12.1}, {"step": "CO2* → CO2(g)", "times": "5", "rev-vdW-DF2": [0.69, 0.69, 9.2, 10.5, 11.4], "r²SCAN+rVV10": [1.05, 1.05, 5.5, 7.4, 8.7], "optB88-vdW": [0.61, 0.61, 10.0, 11.2, 11.9], "RPBE": [-0.37, 0.0, 13.0, 13.1, 13.1], "log10_prefactor": 16.6}, {"step": "H* + O* → OH*", "times": "2", "rev-vdW-DF2": [-0.11, 0.82, 5.0, 6.4, 7.4], "r²SCAN+rVV10": [-0.13, 0.86, 4.5, 6.1, 7.1], "optB88-vdW": [-0.13, 0.88, 4.3, 5.9, 7.0], "RPBE": [-0.14, 0.95, 3.6, 5.3, 6.5], "bonds_at_the_saddle": "O–H 1.46 Å", "log10_prefactor": 13.6}, {"step": "2 OH* → H2O* + O*", "rev-vdW-DF2": [0.6, 0.68, 6.3, 7.4, 8.1], "r²SCAN+rVV10": [0.72, 0.75, 5.6, 6.7, 7.6], "optB88-vdW": [0.62, 0.68, 6.3, 7.3, 8.1], "RPBE": [0.54, 0.8, 5.0, 6.3, 7.2], "bonds_at_the_saddle": "O–H 1.30 Å, H–O 1.16 Å", "log10_prefactor": 13.3}, {"step": "H2O* → H2O(g)", "rev-vdW-DF2": [0.65, 0.65, 8.3, 9.4, 10.0], "r²SCAN+rVV10": [0.8, 0.8, 6.8, 8.1, 8.9], "optB88-vdW": [0.65, 0.65, 8.3, 9.3, 10.0], "RPBE": [0.23, 0.23, 12.8, 13.0, 13.1], "log10_prefactor": 15.1}]}, {"dose": "H2", "sum": "3/2 H2(g) + 3/2 O* → 3/2 H2O(g)", "steps": [{"step": "H2(g) → H2*", "times": "3/2", "rev-vdW-DF2": [-0.59, 0.0, 5.8, 5.7, 5.7], "r²SCAN+rVV10": [-0.75, 0.0, 5.8, 5.7, 5.7], "optB88-vdW": [-0.52, 0.0, 5.8, 5.7, 5.7], "RPBE": [-0.38, 0.0, 5.8, 5.7, 5.7]}, {"step": "H2* → 2 H*, with no saddle by assumption", "times": "3/2", "note": "Many starts of H2* fell apart as they relaxed on the learned potential PET-MAD, so the simulation lets it split and rejoin with no saddle, beside any path that has one. DFT didn't test that.", "reaction_energy_eV": {"rev-vdW-DF2": -0.54, "r²SCAN+rVV10": -0.6, "optB88-vdW": -0.52, "RPBE": -0.48}}, {"step": "H* + O* → OH*", "times": "3", "values": "as above"}, {"step": "2 OH* → H2O* + O*", "times": "3/2", "values": "as above"}, {"step": "H2O* → H2O(g)", "times": "3/2", "values": "as above"}]}]}, "competing_reactions": {"fastest_steps_of_each_reactant_and_ligand": {"RhCp(CO)2*": [{"step": "RhCp(CO)2* → RhCp(CO)* + CO*", "values": "as above"}, {"step": "RhCp(CO)2* → Rh(CO)2* + (Cp)*", "note": "Its lowest proposed path had no saddle. Any further barrier is the height of a pose on that path over the lowest one.", "rev-vdW-DF2": [-0.16, 0.31, 10.7, 11.4, 11.9], "r²SCAN+rVV10": [-0.19, 0.36, 10.1, 10.9, 11.5], "optB88-vdW": [-0.18, 0.23, 11.6, 12.1, 12.5], "RPBE": [-0.25, 0.14, 12.5, 12.8, 13.1], "log10_prefactor": 14.1}, {"step": "RhCp(CO)2* → Rh(cyclo[CCHCHCHCH])(CO)2* + H*", "rev-vdW-DF2": [0.12, 0.51, 8.5, 9.3, 9.9], "r²SCAN+rVV10": [0.08, 0.52, 8.4, 9.2, 9.8], "optB88-vdW": [0.16, 0.56, 8.0, 8.9, 9.5], "RPBE": [0.3, 0.59, 7.6, 8.6, 9.3], "bonds_at_the_saddle": "C–H 1.79 Å", "log10_prefactor": 13.8}, {"step": "RhCp(CO)2* → RhCp(CO)2(g)", "rev-vdW-DF2": [4.8, 4.8, -32.6, -23.7, -17.5], "r²SCAN+rVV10": [5.38, 5.38, -38.8, -28.8, -21.8], "optB88-vdW": [4.64, 4.64, -31.0, -22.3, -16.3], "RPBE": [2.58, 2.58, -9.0, -4.2, -0.8], "log10_prefactor": 18.5}], "O2*": [{"step": "O2* → 2 O*", "values": "as above"}, {"step": "O2* → O2(g)", "rev-vdW-DF2": [2.22, 2.22, -6.6, -2.6, 0.2], "r²SCAN+rVV10": [2.15, 2.15, -5.9, -2.0, 0.7], "optB88-vdW": [2.24, 2.24, -6.9, -2.8, 0.0], "RPBE": [1.64, 1.64, -0.4, 2.5, 4.5], "log10_prefactor": 16.9}], "H2*": [{"step": "H2* → 2 H*", "rev-vdW-DF2": [-0.54, 0.01, 13.0, 13.1, 13.1], "r²SCAN+rVV10": [-0.6, 0.0, 13.0, 13.1, 13.1], "optB88-vdW": [-0.52, 0.03, 13.0, 13.1, 13.1], "RPBE": [-0.48, 0.02, 13.0, 13.1, 13.1], "bonds_at_the_saddle": "H–H 1.06 Å", "log10_prefactor": 13.2}, {"step": "H2* → H2(g)", "values": "as above"}], "(Cp)*": [{"step": "(Cp)* → cyclo[CCHCHCHCH]* + H*", "values": "as above"}, {"step": "(Cp)* + O* → cyclo[CCHCHCHCH]* + OH*", "rev-vdW-DF2": [0.01, 1.24, 1.2, 3.2, 4.7], "r²SCAN+rVV10": [-0.21, 1.21, 1.5, 3.5, 4.9], "optB88-vdW": [0.12, 1.33, 0.2, 2.4, 4.0], "RPBE": [0.39, 1.58, -2.4, 0.2, 2.1], "bonds_at_the_saddle": "C–H 1.45 Å, H–O 1.18 Å", "log10_prefactor": 14.1}], "CO*": [{"step": "CO* → C* + O*", "rev-vdW-DF2": [0.45, 1.7, -5.8, -2.8, -0.6], "r²SCAN+rVV10": [0.34, 1.67, -5.5, -2.5, -0.4], "optB88-vdW": [0.59, 1.78, -6.7, -3.5, -1.2], "RPBE": [0.75, 2.07, -9.8, -6.0, -3.4], "bonds_at_the_saddle": "C–O 2.04 Å", "log10_prefactor": 12.2}, {"step": "CO* → CO(g)", "values": "as above"}]}, "the_precursor_alone": {"about": "One dose and purge of the precursor on the clean face at 400 °C, in rev-vdW-DF2's simulation.", "gases_given_off_less_taken_up_per_nm2": {"CO(g)": 7.3, "H2(g)": 4.8, "RhCp(CO)2(g)": -3.6, "C2H2(g)": 0.66}, "left_on_each_nm2": {"CHCHC*": 2.9, "C2*": 2.5, "C*": 0.71, "CCHCHCHC*": 0.48}, "one_of_its_routes": "RhCp(CO)2(g) → Rh(s) + CHCHC* + 2 CO(g) + 3/2 H2(g) + C2*", "steps": [{"step": "RhCp(CO)2(g) → RhCp(CO)2*", "values": "as above"}, {"step": "RhCp(CO)2* → RhCp(CO)* + CO*", "values": "as above"}, {"step": "RhCp(CO)* → Rh(Cp)* + CO*", "values": "as above"}, {"step": "Rh(Cp)* → Rh* + (Cp)*", "values": "as above"}, {"step": "(Cp)* → cyclo[CCHCHCHCH]* + H*", "values": "as above"}, {"step": "cyclo[CCHCHCHCH]* → cyclo[CCCHCHCH]* + H*", "values": "as above"}, {"step": "cyclo[CCCHCHCH]* → CCHCHCHC*", "values": "as above"}, {"step": "CCHCHCHC* → CHCHC* + CHC*", "rev-vdW-DF2": [-0.08, 1.17, 1.4, 3.5, 5.0], "r²SCAN+rVV10": [-0.24, 1.15, 1.6, 3.7, 5.1], "optB88-vdW": [-0.01, 1.24, 0.7, 2.9, 4.4], "RPBE": [-0.09, 1.22, 0.9, 3.0, 4.6], "bonds_at_the_saddle": "C–C 2.01 Å", "log10_prefactor": 13.8}, {"step": "CHC* → C2* + H*", "values": "as above"}, {"step": "CO* → CO(g)", "times": "2", "values": "as above"}, {"step": "2 H* → H2*, with no saddle by assumption", "times": "3/2", "values": "as above"}, {"step": "H2* → H2(g)", "times": "3/2", "values": "as above"}, {"step": "Rh* → Rh(s)", "values": "as above"}]}, "by_thermodynamics": {"about": "Each reactant's most favourable overall reaction by itself or with the film, whatever its rate, among the calculated solids and this network's gases, by rev-vdW-DF2's free energy at 300 °C.", "RhCp(CO)2": {"reaction": "RhCp(CO)2(g) → Rh(s) + 19/4 C(s) + CO2(g) + 5/4 CH4(g)", "electronic energy, and free energy at 200, 300 and 400 °C with each gas at 1 bar, in eV": {"rev-vdW-DF2": [-3.49, -3.92, -4.01, -4.08], "r²SCAN+rVV10": [-3.61, -4.04, -4.12, -4.2], "optB88-vdW": [-3.52, -3.95, -4.04, -4.11], "RPBE": [-2.49, -2.91, -3.0, -3.07]}, "agreement": "The functionals agree on the sign at 300 °C, where they differ by up to 1.12 eV, or 30% of its mean size."}, "O2": {"reaction": "Rh(s) + O2(g) → RhO2(s)", "electronic energy, and free energy at 200, 300 and 400 °C with each gas at 1 bar, in eV": {"rev-vdW-DF2": [-2.83, -1.84, -1.65, -1.45], "r²SCAN+rVV10": [-3.03, -2.04, -1.85, -1.66], "optB88-vdW": [-3.05, -2.07, -1.87, -1.68], "RPBE": [-1.83, -0.85, -0.65, -0.46]}, "agreement": "The functionals agree on the sign at 300 °C, where they differ by up to 1.22 eV, or 81% of its mean size."}, "H2": "none"}, "decomposition_in_the_gas": {"method": "Single points in Gaussian bases in our DFT code, on PBE0-D3(BJ) structures, for the single steps that a search with the learned potential OrbMol-v2 found likeliest. Saddles have transition-state theory's rates, and bonds that break without one a ceiling, from rejoining at every collision. The rates are for 10 Pa of the vapour in 100 Pa of N2, and are forward ones alone, so less is lost where the products rejoin. Surfaces, chains and routes of several steps aren't counted, and can be far faster. Against 5 measured rates of silanes' and aluminium alkyls' eliminations at high pressure, the rates were off by a mean factor of 18.1 in ωB97M-V, 19.8 in PBE0-D3(BJ) and 86.0 in r²SCAN-D4. As free-energy barriers, in ωB97M-V, 8 differences between them of over 0.2 eV (0.68 on average) were 29% off, and 100% had the right sign. So ωB97M-V missed our pass mark (tenfold, with differences under 50% off and 85% right in sign). No transition metal's rate was checked, nor the slowing at low pressure. These rates aren't in the simulation.", "RhCp(CO)2": {"fastest_at_400_°C": "RhCp(CO)2 → RhCp(CO) + CO", "log10 of a ceiling on the calculated channels' forward rate per second at 200, 300 and 400 °C": {"ωB97M-V": [-5.1, -1.1, 1.8], "PBE0-D3(BJ)": [-8.3, -3.7, -0.5], "r²SCAN-D4": [-9.8, -5.0, -1.6], "ωB97M(2)": [-7.9, -3.4, -0.2], "CCSD(T)": [-7.0, -2.6, 0.5]}}, "O2": {"fastest_at_400_°C": "O2 → 2 O", "log10 of a ceiling on the calculated channels' forward rate per second at 200, 300 and 400 °C": {"ωB97M-V": [-48.3, -38.7, -32.0], "PBE0-D3(BJ)": [-49.1, -39.4, -32.5], "r²SCAN-D4": [-51.4, -41.2, -34.1], "ωB97M(2)": [-47.9, -38.4, -31.7], "CCSD(T)": [-45.8, -36.6, -30.2]}}, "H2": {"fastest_at_400_°C": "H2 → 2 H", "log10 of a ceiling on the calculated channels' forward rate per second at 200, 300 and 400 °C": {"ωB97M-V": [-39.8, -31.6, -25.8], "PBE0-D3(BJ)": [-38.0, -30.1, -24.5], "r²SCAN-D4": [-39.4, -31.3, -25.6], "ωB97M(2)": [-39.8, -31.6, -25.8], "CCSD(T)": [-40.2, -31.9, -26.1]}}}}, "simulated_growth": {"about": "Simulated every 25 °C. Growth is the metal's atoms a nm² in the last cycle, and counts from 0.15. It's unlimited, as in chemical vapour deposition, if it's over 30 or if a dose of the precursor by itself still deposits over a quarter as much after 200 to 1,900 s of it, on the shared steps, which lack any traps or routes that this cycle's add. That deposit may then still be changing, by tenfold or more. What one reactant deposits otherwise is named at about that share, and etching is a net loss of the metal. Such rates assume an endless supply of gas. Self-limited growth needn't be saturated, since the cycle may clear the residues that stop a reactant by itself. A window is where growth is self-limited, the metal's share of the deposit is within 9 at.% of the film's, the precursor doesn't go on depositing with its residues, and no foreign solid is named. One is named only if it's favoured at the end of every dose (in unlimited growth, of the precursor's), among the elements and the incomplete set of compounds, nearly all binary, that were calculated. The face also has to hold over one atom a nm² of each of its foreign elements, even if only in whole ligands, so a solid may be favoured within a window too. Of several, the one that gains most for each of its atoms is named, though another may be more stable. Where the cycles swing, and no solid passes that test in all of them, one that passes it in over half of them is named. All four functionals put every checked deposition from a halide, a carbonyl or RuO4 too far uphill, by about half of its enthalpy's mean size, so a lack of growth, or etching, may be false even where they agree.", "doubt": "In the model all sites are alike, and each fragment and top has the best place that was found, so on this face every site can act as the step's edge, and the terraces have no paths of their own. As the precursor lands, a ligand already lets go of much of its hold on the metal, so its binding includes that, and its first barriers aren't those of the whole molecule. Whether a search finds such a form is partly chance, and can make similar precursors' binding differ by over 2 eV. The precursor's carbon has no sink in the model's main runs, so any that stays shuts the face, and limits the growth by assumption. A lack of deposition by the precursor alone, or a window's upper end, is therefore no sign that it's stable. In the other limit, if its carbon can also become graphite with no barrier, which may be too easy, the precursor alone first goes on depositing at 350 °C in rev-vdW-DF2. Only bare C atoms and chains become graphite, so any other fragments can jam the face, and delay that by over 100 K. RhO2 leaves as fast as its vapour pressure in the model allows at 350 to 425 °C in RPBE. That rate is an upper bound, and the pressure can be several powers of ten off, so any etching, onset or end of growth there is unsure. At 50 °C in RPBE the cycles don't settle, but swing, and their mean is given. Such swings need the model's uniform layer, and may not be real. Near or below the simulated amounts of O*, DFT's layers rebuild the face or react, so their saturation is unsure, and a real face may go on reacting.", "rev-vdW-DF2": {"outcomes": {"50 to 100 °C": "no growth of Rh, with solid C favoured", "125 °C": "no growth of Rh", "150 to 650 °C": "self-limited growth"}, "°C": [100, 150, 200, 250, 300, 350, 400], "Rh in a cycle": [0, 0.41, 4.0, 3.9, 3.8, 3.7, 3.7], "Rh from the precursor alone, with no sink for its carbon": [0, 0, 0, 0, 0, 0, 0.025], "Rh from the precursor alone, if its residues can form solids, and its carbon graphite, with no barrier": [0, 0, 0.008, 0, 0, 5.7, 5.9], "still_changing_in_the_last_cycle": "50 °C", "C left in broken ligands by its first dose": [19, 19, 19, 19, 18, 18, 17], "at_125_°C_where_the_cycles_give_no_growth": {"left_on_each_nm2": {"CCHCHCHC*": 3.5, "H*": 0.35, "CCHCHCC*": 0.12, "CHCHC*": 0.086}, "most_limiting_step": "CCHCHCC* → CCHCHC* + C*, in the dose and purge of O2. Its barrier on the bare face is 1.31 eV. Made ten times faster both ways, it raises the growth a few cycles later from 0.12 to 0.36, the most of 30 tried that pile up no residue. Over the last 20 of 200 more cycles the mean growth is 0.36 with that haste, and 0.12 without."}}, "r²SCAN+rVV10": {"outcomes": {"50 °C": "no growth of Rh", "75 to 125 °C": "no growth of Rh, with solid C favoured", "150 to 650 °C": "self-limited growth"}, "°C": [100, 150, 200, 250, 300, 350, 400], "Rh in a cycle": [0, 0.34, 1.6, 3.9, 3.8, 3.8, 3.7], "Rh from the precursor alone, with no sink for its carbon": [0, 0, 0, 0, 0, 0, 0], "Rh from the precursor alone, if its residues can form solids, and its carbon graphite, with no barrier": [0, 0, 0.011, 0, 0, 0, 5.7], "still_changing_in_the_last_cycle": "50 °C", "earlier_cycles_that_did_grow_where_the_last_doesn't,_if_ten_or_more": {"50 °C": 27}, "C left in broken ligands by its first dose": [15, 19, 19, 19, 18, 18, 17], "at_125_°C_where_the_cycles_give_no_growth": {"left_on_each_nm2": {"H*": 5.5, "CCHCHCHC*": 3.6, "CCHCHCC*": 0.15}, "most_limiting_step": "CCHCHCHC* → CHCHC* + CHC*, in the dose and purge of H2. Its barrier on the bare face is 1.15 eV. Made ten times faster both ways, it raises the growth a few cycles later from 0.002 to 0.53, the most of 36 tried that pile up no residue. Over the last 20 of 200 more cycles the mean growth is 0.58 with that haste, and 0.002 without."}}, "optB88-vdW": {"outcomes": {"50 to 125 °C": "no growth of Rh, with solid C favoured", "150 °C": "no growth of Rh", "175 to 650 °C": "self-limited growth"}, "°C": [100, 150, 200, 250, 300, 350, 400], "Rh in a cycle": [0, 0.14, 2.1, 4.4, 4.0, 3.9, 3.9], "Rh from the precursor alone, with no sink for its carbon": [0, 0, 0, 0, 0, 0.0073, 0.031], "Rh from the precursor alone, if its residues can form solids, and its carbon graphite, with no barrier": [0, 0, 0.0061, 0, 0, 5.7, 5.8], "still_changing_in_the_last_cycle": "50 °C", "earlier_cycles_that_did_grow_where_the_last_doesn't,_if_ten_or_more": {"50 °C": 54, "75 °C": 12}, "C left in broken ligands by its first dose": [19, 19, 19, 19, 18, 17, 17], "at_150_°C_where_the_cycles_give_no_growth": {"left_on_each_nm2": {"CCHCHCHC*": 3.4, "CCHCHCC*": 0.15, "CHC*": 0.11, "CHCHC*": 0.094}, "most_limiting_step": "CCHCHCC* → CCHCHC* + C*, in the dose and purge of O2. Its barrier on the bare face is 1.40 eV. Made ten times faster both ways, it raises the growth a few cycles later from 0.14 to 0.8, the most of 33 tried that pile up no residue. Over the last 20 of 200 more cycles the mean growth is 0.8 with that haste, and 0.14 without."}}, "RPBE": {"outcomes": {"50 to 100 °C": "no growth of Rh", "125 to 400 °C": "self-limited growth", "425 to 650 °C": "etching"}, "°C": [100, 150, 200, 250, 300, 350, 400], "Rh in a cycle": [0.11, 1.8, 3.6, 4.0, 3.5, 3.2, 1.3], "Rh from the precursor alone, with no sink for its carbon": [0, 0.008, 0, 0, 0, 0.011, 0], "Rh from the precursor alone, if its residues can form solids, and its carbon graphite, with no barrier": [0.011, 0, 0, 0, 7.2, 6.4, 8.7], "still_changing_in_the_last_cycle": "75 °C", "earlier_cycles_that_did_grow_where_the_last_doesn't,_if_ten_or_more": {"75 °C": 82}, "where_the_layer_swings_from_cycle_to_cycle_so_that_the_last_ones'_mean_is_given": "50 °C", "C left in broken ligands by its first dose": [5.0, 14, 14, 14, 14, 14, 12], "at_100_°C_where_the_cycles_give_no_growth": {"left_on_each_nm2": {"CHCHC*": 1.9, "CCHCHCHC*": 1.5, "CHC*": 0.41, "CCHCHCC*": 0.072}, "most_limiting_step": "(Cp)* + H* → CpH*, in the dose and purge of RhCp(CO)2. Its barrier on the bare face is 0.88 eV. Made ten times faster both ways, it raises the growth a few cycles later from 0.11 to 0.22, the most of 28 tried that pile up no residue. Over the last 20 of 200 more cycles the mean growth is 0.24 with that haste, and 0.11 without."}}, "rev-vdW-DF2, if every adsorbate crowds every other": {"50 °C": "self-limited growth", "75 to 125 °C": "no growth of Rh, with solid C favoured", "150 to 225 °C": "self-limited growth, with solid C favoured", "250 to 650 °C": "self-limited growth"}}, "one_simulated_cycle": {"about": "Cycle 3 of rev-vdW-DF2's simulation at 275 °C, on each nm². Only the largest amounts are given.", "doses": [{"dose": "RhCp(CO)2", "gases_given_off_less_taken_up": {"CO(g)": 7.7, "H2(g)": 5.4, "RhCp(CO)2(g)": -3.9, "C2H2(g)": 0.14, "CpH(g)": 0.09}, "left_after_its_purge": {"CCHCHC*": 2.8, "C*": 1.9, "CCHCHCC*": 0.95, "C2*": 0.29}}, {"dose": "O2", "gases_given_off_less_taken_up": {"O2(g)": -31, "CO2(g)": 18, "H2O(g)": 3.8, "CO(g)": 0.58, "H2(g)": 0.018}, "left_after_its_purge": {"O*": 21, "RhO2*": 0.22}}, {"dose": "H2", "gases_given_off_less_taken_up": {"H2(g)": -22, "H2O(g)": 22}, "left_after_its_purge": {}}]}, "simulated_window_up_to_400_°C": {"rev-vdW-DF2": "150 to 400 °C", "r²SCAN+rVV10": "150 to 400 °C", "optB88-vdW": "175 to 400 °C", "RPBE": "125 to 400 °C", "agreement": "All have one, and share 175 to 400 °C.", "rev-vdW-DF2, if every adsorbate crowds every other": "50 and 250 to 400 °C", "what the precursor's own deposition leaves of each window if its carbon can also become graphite with no barrier": {"rev-vdW-DF2": "150 to 325 °C", "r²SCAN+rVV10": "150 to 375 °C", "optB88-vdW": "175 to 325 °C", "RPBE": "125 to 275 °C"}, "caveat": "Within rev-vdW-DF2's window, a long dose of the precursor by itself favours solid C. It might go on decomposing on that solid, which the model can't show, so a real window may end far lower.", "solids_within_a_cycle": "At 275 °C rev-vdW-DF2 favours solid C after RhCp(CO)2, by 1.45 eV an atom; and RhO2 after O2, by 0.46 eV an atom. The model keeps such atoms on top, for another dose to remove, so a real film may be less pure, or that solid."}}